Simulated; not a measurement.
{"formula": "Pb3(B3O7)(NO3)", "space_group": "Pnma", "property": "the gap in a hybrid made for molecules, with unscreened exchange at long range", "method": {"name": "a long-range corrected hybrid, starting from the crystal as relaxed in r²SCAN", "program": "dft", "settings": {"hybrid": "LC-wPBE"}, "run_in": "LC-ωPBE", "as_run": ["The DFT code calculated the crystal as relaxed in r²SCAN, with no atom moved, in LC-ωPBE, which has no exact exchange at short range and 100% at long range, on PBE."], "in_general": "CAM-B3LYP (Yanai et al., 2004) and LC-ωPBE (Vydrov and Scuseria, 2006) lack a crystal's screening. Spin–orbit coupling and zero-point motion are left out. Allowing for those, in our tests CAM-B3LYP's gaps were 1 to 3 eV too wide in semiconductors and main-group oxides, and LC-ωPBE's 4 to 5, reaching 5 and 7 with partly filled d shells. CAM-B3LYP was within about 1 eV in alkali halides and alkaline-earth fluorides. The DFT code gives the levels and the moments. Our own scripts find the band edges, taking levels between the k-mesh's points from a like hybrid of shorter range.", "caveats": ["Spin–orbit coupling, which is left out, may narrow this gap. In our tests on 186 insulators with lead, pooled over methods from PBE and r²SCAN to hybrids and G₀W₀, it took 0.3 eV off the gap in the median, and up to 1.4."]}, "notes": ["The DFT code calculated the crystal as relaxed in r²SCAN, with no atom moved, in LC-ωPBE, which has no exact exchange at short range and 100% at long range, on PBE."], "structure": {"cell": {"a": 10.392, "b": 7.987, "c": 11.162}, "sites": [["Pb", "4c", 0.2248, 0.25, 0.0387], ["Pb", "8d", 0.0802, 0.5206, 0.768], ["B", "4c", 0.1581, 0.25, 0.3046], ["B", "8d", 0.1243, 0.0982, 0.4969], ["N", "4c", 0.3863, 0.25, 0.5866], ["O", "4c", 0.0512, 0.25, 0.218], ["O", "4c", 0.1055, 0.25, 0.5559], ["O", "4c", 0.2801, 0.25, 0.2377], ["O", "4c", 0.3712, 0.25, 0.6977], ["O", "8d", 0.1038, 0.6137, 0.0308], ["O", "8d", 0.1216, 0.5448, 0.5628], ["O", "8d", 0.1519, 0.0958, 0.3772]], "relaxed_in": "r²SCAN", "starting_structure": "a measured one from the Crystallography Open Database"}, "values": {"band_gap_by_LC-ωPBE_in_eV": 9.59}, "notes_on_the_results": {"notes": ["Band gap (LC-ωPBE): 9.59 eV, direct, at Γ. The valence bands are as high at the zone-boundary point k = (0, 0.5, 0), to within 0.01 eV. The nitrate ion also absorbs light near 4.1 eV, by an excitation within the ion, which a band gap leaves out (in water at 303 nm: Holliman et al., 2017, Sci. Rep. 7, 11105). Spin–orbit coupling, which is left out, may narrow this gap. In our tests on 186 insulators with lead, pooled over methods from PBE and r²SCAN to hybrids and G₀W₀, it took 0.3 eV off the gap in the median, and up to 1.4. r²SCAN's own gap is 3.52 eV, from Γ to the zone-boundary point k = (0.5, 0, 0.5), and its least direct gap is 3.56 eV. Here k is in the reciprocal axes of the conventional cell."]}, "run_times": {"this_calculation": ["LC-ωPBE single point (68 atoms, 8 k-points): 6.9 min on 32 vCPUs (AMD EPYC).", "The DFT code, double-range-separated hybrid single point with band energies (68 atoms, 8 k-points, bands at 4 k-points): 6.6 min on 32 vCPUs (Intel Xeon).", "Together these used 7.2 vCPU-hours."]}}